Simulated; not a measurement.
{"formula": "ErH3", "space_group": "P-3c1", "property": "phonon spectrum", "method": {"name": "harmonic phonons by finite displacements in r²SCAN", "program": "Our DFT code for the forces and phonopy 4.13 for the interpolation, with our own scripts for the force constants and sums", "known_error": "In our tests of r²SCAN, 11 of 136 crystals with a measured structure had an imaginary mode, and in 7 crystals whose lowest mode was at 20i to 73i cm⁻¹, VASP's lay within 9 cm⁻¹ of it."}, "notes": ["The force constants are from frozen waves at 4 distinct wavevectors, on a superlattice that is at least 12 Å across. The softest waves were calculated again with more k-points.", "The electrons are smeared by 0.15 eV, which weakens any anomaly that comes from the Fermi surface.", "The zone's boundary is listed only where a wave doubles the cell.", "In a metal an imaginary mode can depend on the functional: in our test on a compound without moments, one of about 70i cm⁻¹ in r²SCAN was a real 75 in PBEsol.", "The k-points can move a metal's low modes far: in our tests a denser mesh raised one by half in one metal, and made a large imaginary one real in another.", "The dispersion's lines are in the reciprocal axes of the conventional cell, and run from Γ up to the wave that doubles the primitive cell. A point with * is interpolated, which is least sure for the lowest branches, and can make a real mode imaginary.", "A negative frequency is an imaginary one.", "Our tests of these vibrations against measurement had no crystal with a partly filled 4f shell in the core.", "The remaining notes are on the crystal's structure and ground state.", "Er is calculated as trivalent, with its 4f electrons held in the core, so their moment and levels are left out. Its PAW file is pslibrary's, regenerated with an added f projector that was set by agreement with VASP."], "caution": "Some of these results are doubtful; see the notes after them.", "structure": {"cell": {"a": 6.219, "c": 6.497}, "sites": [["Er", "6f", 0.3375, 0, 0.25], ["H", "2a", 0, 0, 0.25], ["H", "4d", "1/3", "2/3", 0.1876], ["H", "12g", 0.0321, 0.3529, 0.9095]], "relaxed_in": "r²SCAN", "starting_structure": "a calculated one from the Materials Project"}, "values": {"has_imaginary_modes": true, "most_imaginary_frequency_cm-1": -279, "most_imaginary_at": "Γ", "highest_frequency_cm-1": 1463, "optical_frequencies_at_gamma_cm-1": [-279, -154, 70, 77, 77, 116, 116, 118, 118, 141, 143, 144, 144, 149, 149, 209, 212, 301, 596, 620, 625, 637, 637, 658, 713, 713, 733, 733, 753, 794, 794, 818, 830, 910, 916, 916, 928, 928, 965, 965, 1036, 1036, 1057, 1065, 1070, 1070, 1078, 1080, 1118, 1118, 1150, 1295, 1295, 1299, 1299, 1340, 1342, 1349, 1349, 1359, 1359, 1371, 1371, 1379, 1379, 1428, 1428, 1430, 1430], "frequencies_at_zone_boundary_cm-1": {"A": [-156, -156, 54, 54, 54, 54, 105, 105, 105, 105, 105, 105, 136, 136, 155, 155, 155, 155, 212, 212, 526, 526, 672, 672, 672, 672, 685, 685, 742, 742, 768, 768, 768, 768, 780, 780, 947, 947, 947, 947, 1004, 1004, 1004, 1004, 1049, 1049, 1076, 1076, 1179, 1179, 1179, 1179, 1236, 1236, 1236, 1236, 1239, 1239, 1308, 1308, 1353, 1353, 1353, 1353, 1377, 1377, 1377, 1377, 1426, 1426, 1426, 1426], "M": [68, 74, 78, 86, 90, 99, 100, 103, 103, 131, 132, 133, 134, 136, 138, 139, 163, 175, 347, 387, 494, 535, 617, 624, 632, 656, 691, 738, 745, 753, 770, 772, 782, 818, 826, 862, 888, 925, 937, 973, 986, 1011, 1020, 1024, 1044, 1057, 1058, 1068, 1078, 1083, 1094, 1139, 1150, 1157, 1279, 1292, 1296, 1316, 1329, 1331, 1345, 1348, 1361, 1362, 1362, 1369, 1413, 1424, 1434, 1439, 1444, 1458], "L": [85, 85, 92, 92, 99, 99, 102, 102, 104, 104, 114, 114, 143, 143, 143, 143, 173, 173, 398, 398, 546, 546, 573, 573, 686, 686, 704, 704, 717, 717, 793, 793, 824, 824, 832, 832, 977, 977, 992, 992, 1006, 1006, 1007, 1007, 1035, 1035, 1048, 1048, 1194, 1194, 1198, 1198, 1210, 1210, 1242, 1242, 1249, 1249, 1252, 1252, 1347, 1347, 1361, 1361, 1367, 1367, 1417, 1417, 1435, 1435, 1442, 1442]}, "dispersion_cm-1": {"(ζ, 0, 0)": {"ζ = 0": [-279, -154, 0, 0, 0, 70, 77, 77, 116, 116, 118, 118, 141, 143, 144, 144, 149, 149, 209, 213, 301, 596, 620, 625, 637, 637, 658, 713, 713, 733, 733, 753, 794, 794, 818, 830, 910, 916, 916, 928, 928, 965, 965, 1036, 1036, 1057, 1065, 1070, 1070, 1078, 1080, 1118, 1118, 1150, 1295, 1295, 1299, 1299, 1340, 1342, 1349, 1349, 1359, 1359, 1371, 1371, 1379, 1379, 1428, 1428, 1430, 1430], "ζ = 1/4*": [28, 36, 52, 54, 76, 88, 91, 99, 104, 105, 117, 129, 130, 135, 145, 150, 156, 161, 261, 303, 347, 600, 602, 625, 642, 663, 670, 714, 725, 750, 753, 774, 799, 814, 817, 824, 895, 923, 934, 948, 968, 979, 990, 1037, 1041, 1050, 1061, 1063, 1076, 1078, 1084, 1128, 1133, 1152, 1280, 1290, 1310, 1317, 1318, 1336, 1348, 1351, 1354, 1357, 1374, 1375, 1394, 1395, 1428, 1428, 1444, 1457], "ζ = 1/2": [68, 74, 78, 86, 90, 99, 100, 103, 103, 131, 132, 133, 134, 136, 138, 139, 163, 175, 347, 387, 494, 535, 617, 624, 632, 656, 691, 738, 745, 753, 770, 772, 782, 818, 826, 862, 888, 925, 937, 973, 986, 1011, 1020, 1024, 1044, 1057, 1058, 1068, 1078, 1083, 1094, 1139, 1150, 1157, 1279, 1292, 1296, 1316, 1329, 1331, 1345, 1348, 1361, 1362, 1362, 1369, 1413, 1424, 1434, 1439, 1444, 1458]}, "(ζ, ζ, 0)": {"ζ = 0": [-279, -154, 0, 0, 0, 70, 77, 77, 116, 116, 118, 118, 141, 143, 144, 144, 149, 149, 209, 213, 301, 596, 620, 625, 637, 637, 658, 713, 713, 733, 733, 753, 794, 794, 818, 830, 910, 916, 916, 928, 928, 965, 965, 1036, 1036, 1057, 1065, 1070, 1070, 1078, 1080, 1118, 1118, 1150, 1295, 1295, 1299, 1299, 1340, 1342, 1349, 1349, 1359, 1359, 1371, 1371, 1379, 1379, 1428, 1428, 1430, 1430], "ζ = 1/3*": [78, 78, 80, 87, 92, 92, 95, 98, 98, 133, 133, 135, 141, 142, 142, 157, 157, 158, 366, 440, 507, 507, 632, 632, 657, 657, 669, 730, 739, 739, 760, 760, 817, 818, 868, 868, 885, 932, 932, 992, 992, 995, 1011, 1011, 1041, 1060, 1067, 1067, 1075, 1085, 1085, 1137, 1161, 1161, 1286, 1286, 1294, 1324, 1331, 1331, 1344, 1357, 1357, 1361, 1370, 1370, 1409, 1432, 1433, 1433, 1454, 1454], "ζ = 1/2": [68, 74, 78, 86, 90, 99, 100, 103, 103, 131, 132, 133, 134, 136, 138, 139, 163, 175, 347, 387, 494, 535, 617, 624, 632, 656, 691, 738, 745, 753, 770, 772, 782, 818, 826, 862, 888, 925, 937, 973, 986, 1011, 1020, 1024, 1044, 1057, 1058, 1068, 1078, 1083, 1094, 1139, 1150, 1157, 1279, 1292, 1296, 1316, 1329, 1331, 1345, 1348, 1361, 1362, 1362, 1369, 1413, 1424, 1434, 1439, 1444, 1458]}, "(0, 0, ζ)": {"ζ = 0": [-279, -154, 0, 0, 0, 70, 77, 77, 116, 116, 118, 118, 141, 143, 144, 144, 149, 149, 209, 213, 301, 596, 620, 625, 637, 637, 658, 713, 713, 733, 733, 753, 794, 794, 818, 830, 910, 916, 916, 928, 928, 965, 965, 1036, 1036, 1057, 1065, 1070, 1070, 1078, 1080, 1118, 1118, 1150, 1295, 1295, 1299, 1299, 1340, 1342, 1349, 1349, 1359, 1359, 1371, 1371, 1379, 1379, 1428, 1428, 1430, 1430], "ζ = 1/4*": [-206, -153, 30, 30, 63, 71, 71, 104, 110, 110, 111, 111, 136, 141, 150, 150, 153, 153, 209, 215, 401, 572, 645, 648, 648, 663, 685, 696, 696, 748, 748, 749, 785, 786, 786, 840, 930, 930, 952, 952, 967, 967, 996, 1026, 1026, 1061, 1062, 1084, 1109, 1109, 1120, 1141, 1141, 1180, 1274, 1274, 1280, 1280, 1328, 1350, 1350, 1354, 1357, 1357, 1374, 1374, 1378, 1378, 1426, 1426, 1429, 1429], "ζ = 1/2": [-156, -156, 54, 54, 54, 54, 105, 105, 105, 105, 105, 105, 136, 136, 155, 155, 155, 155, 212, 212, 526, 526, 672, 672, 672, 672, 685, 685, 742, 742, 768, 768, 768, 768, 780, 780, 947, 947, 947, 947, 1004, 1004, 1004, 1004, 1049, 1049, 1076, 1076, 1179, 1179, 1179, 1179, 1236, 1236, 1236, 1236, 1239, 1239, 1308, 1308, 1353, 1353, 1353, 1353, 1377, 1377, 1377, 1377, 1426, 1426, 1426, 1426]}}, "density_of_states": {"bin_width_cm-1": 100, "percent_of_modes": [9, 15, 1, 2, 1, 3, 6, 8, 5, 8, 10, 6, 7, 12, 7], "percent_imaginary": 0.5}, "mean_frequency_cm-1": null, "zero_point_energy_meV_per_atom": null, "vibrational_entropy_J_per_K_mol_atoms": null, "isochoric_heat_capacity_J_per_K_mol_atoms": null}, "ground_state": {"method": "r²SCAN", "program": "our DFT code", "energy_above_hull_meV_per_atom": 0, "magnetic_order_without_4f_moments": "none"}, "notes_on_the_results": {"notes": ["There are imaginary modes at 2 of the 4 wavevectors that were calculated. The lowest calculated mode is 279i cm⁻¹ at Γ. It has 80% of its kinetic energy on H and 20% on Er, and moves the atoms mostly perpendicular to c. H moves furthest. So the crystal, as calculated, would distort at 0 K, unless zero-point motion prevents it. Heat can make such a structure stable, which harmonic phonons can't show.", "The sums over the modes don't count as values, since they need every mode to be real. With every imaginary mode, which is 0.5% of all, taken as a real one of the same size, the sums over the zone give a mean frequency of 796 cm⁻¹, a zero-point energy of 148.1 meV per atom, and at 298 K an entropy of 12.1 and a heat capacity of 10.4 J/(K·mol of atoms). The lowest gap in the spectrum runs from 175 to 209 cm⁻¹.", "It's calculated as a metal, without LO–TO splitting, so if the real crystal has a gap, the top of each band of modes may be too low.", "The remaining notes are on the crystal's structure and ground state.", "The ground state's bands, in r²SCAN, touch or overlap only slightly, and that functional can close a real gap."]}, "run_times": {"this_property": ["Our DFT code, r²SCAN single point (24 atoms, 6×6×6 k-mesh): 26 s on 4 vCPUs (AMD EPYC).", "Our DFT code, r²SCAN single point, 78 runs: from 13 s (24 atoms, 8×8×8 k-mesh) to 1.8 min (48 atoms, 256 k-points) on 16 vCPUs (AMD EPYC), summing to 54 min.", "phonopy, phonon spectrum and thermal properties from given force constants (24 atoms): 3 s on 4 vCPUs (Intel Xeon).", "phonopy, phonon density of states from given force constants (24 atoms): 2 s on 4 vCPUs (Intel Xeon).", "phonopy, phonon dispersion from given force constants (24 atoms): 1 s on 4 vCPUs (Intel Xeon).", "Together these used 15 vCPU-hours."]}}